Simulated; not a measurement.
{"formula": "NaYPaS4", "space_group": "Imma", "property": "refractive index and optical absorption", "method": {"name": "r²SCAN+rVV10 by independent particles, moved to HSE06's gap, without excitons, local fields, phonons or spin–orbit coupling", "program": "dft", "known_error": "We have no test on magnets, and in our tests on 54 other crystals with direct gaps over 1.2 eV, it missed the refractive index measured below the gap by 3% on average."}, "notes": ["Spin–orbit coupling, which is left out, splits a partly filled f shell, and may change the gap and this spectrum markedly.", "The onsets share the error of HSE06's gap. We have no test on such magnets, and in our tests on four magnetic dioxides of actinides HSE06 missed the measured gap by 0.3 eV on average.", "The remaining notes are on the crystal's structure and ground state.", "Few compounds of Pa have been made, so a missing competing phase is likelier than usual.", "A partly filled 5f shell has several states in r²SCAN, and a calculation can end in one that is up to 0.1 eV per atom above the lowest, with another gap and another ranking of the magnetic orders.", "r²SCAN puts the filled 5f levels of protactinium too high and the empty ones too low, so the real gap may be much wider than r²SCAN's.", "The ground state's two gaps alone don't show whether spin–orbit coupling has inverted the bands.", "With spin–orbit coupling a gap in r²SCAN+rVV10 is usually too narrow, unless the bands are inverted, so it needn't be nearer the real one than the gap without.", "r²SCAN+rVV10 can choose the wrong magnetic order, or give one to a crystal that really has none."], "caution": "Some of these results are doubtful; see the notes after them.", "structure": {"cell": {"a": 8.022, "b": 8.303, "c": 11.428}, "sites": [["Na", "4e", 0, 0.25, 0.6347], ["Y", "4c", 0.25, 0.25, 0.25], ["Pa", "4a", 0, 0, 0], ["S", "8h", 0, 0.0262, 0.2375], ["S", "8i", 0.2263, 0.25, 0.0093]], "relaxed_in": "r²SCAN+rVV10", "starting_structure": "a calculated one from the Alexandria database"}, "values": {"refractive_index_at_long_wavelengths": 2.16, "electronic_permittivity": 4.67, "refractive_index_at_589_nm": 2.25, "refractive_index_at_589_nm_by_polarisation": {"along a": 2.06, "along b": 2.39, "along c": 2.28}, "birefringence_at_long_wavelengths": 0.063, "birefringence_at_589_nm": 0.336, "abbe_number": null, "onset_of_direct_absorption_at_1_per_μm_eV": 1.79, "onset_above_band_gap_eV": 0.04, "onset_of_direct_absorption_at_10_per_μm_eV": 4.53, "direct_absorption_at_589_nm_per_μm": 3.1, "efficiency_of_an_ideal_solar_cell_0.5_μm_thick_by_direct_absorption_percent": 23.3}, "ground_state": {"method": "r²SCAN+rVV10", "program": "dft", "energy_above_hull_meV_per_atom": 80, "magnetic_order": "ferromagnetic", "kind_of_order_is_decided_in_this_method": false}, "notes_on_the_results": {"notes": ["Every transition is moved up by 1.32 eV, which makes the least direct gap 1.75 eV, as in HSE06. That is also its band gap.", "The transition across r²SCAN+rVV10's least direct gap, at Γ, is weak: its Kane energy 2|p|²/m is 0.05 eV, as a mean over polarisations (0.14 along a, 0.02 along b and 0.00 along c). That is summed over the 2 transitions within about 0.03 eV of the lowest. The first transition at that point whose mean Kane energy is 1 eV or more lies 2.44 eV higher.", "Some polarisation reaches 1 per μm at 1.75 eV, and at 2.03 eV all of them do, a spread of 0.28 eV. By axis, it is first reached at 1.75 eV along a, 2.03 eV along b and 1.97 eV along c.", "Up to 9 eV, the mean ε₂, smoothed by 0.1 eV, has peaks of 0.56 at 2.1 eV, 6.8 at 5.5 eV, 6.4 at 7.6 eV and 7.1 at 8.4 eV.", "Light of 589 nm lies above the direct gap, so the index there is the real part of a complex one, which we haven't tested and which can change fast with the wavelength. The mean index doesn't rise from 656 nm to 486, where it is 2.29 and 2.24, so it has no Abbe number.", "Sunlight (AM1.5G) offers 21.0 mA/cm² above the band gap of 1.75 eV, of which a film 500 nm thick on a mirror, with no reflection at its front, absorbs 17.5. With only the radiative loss of a perfect absorber with that gap, a film's efficiency would be 23.3%. That is as uncertain as the absorption near the edge.", "The shift exceeds the gap that it corrects, so the strength of the absorption near the edge is uncertain. Where that absorption is strong, the index is uncertain too, even at long wavelengths. In a magnet one shift for all transitions is crude, and those within an ion's own shell, which colour many such crystals, are missing. With Pa, spin–orbit coupling could lower the edge by anything from almost nothing to about 1.2 eV, and no value from this spectrum is corrected for that. If p, d or f levels of Pa form a band edge, spin–orbit coupling mixes them, which can brighten a weak or forbidden transition, though not one that parity forbids, and can shrink the spread between polarisations. r²SCAN+rVV10 misplaces the f levels of Pa, so the transitions from or to them are unreliable.", "The remaining notes are on the crystal's structure and ground state.", "The ground state's moments on protactinium are the spins alone, without the orbital moments that spin–orbit coupling brings. The real moments on protactinium, and their order, may be quite different, or they may vanish.", "The magnetic order is undecided, since the lowest states are too close to rank with confidence.", "The gap depends on the order: in r²SCAN+rVV10 and on the same k-points, another state, with opposed spins and no net moment, has a gap that is 0.17 eV wider."]}, "run_times": {"this_property": ["HSE06 single point with band energies, 2 runs (14 atoms, 3×3×3 k-mesh, bands at 5 k-points, spin-polarised): 3.6 to 3.7 min each on 16 vCPUs (Intel Xeon).", "PBEsol+U single point, 2 runs (14 atoms, 2×2×2 k-mesh, spin-polarised): 16 s to 1.9 min each on 4 vCPUs (Intel Xeon).", "PBEsol+U search for the lowest filling of the orbitals (14 atoms, 2×2×2 k-mesh, spin-polarised, light settings): 22 s on 4 vCPUs (Intel Xeon).", "r²SCAN+rVV10 single point with independent-particle optics, 2 runs (14 atoms, 128 k-points, spin-polarised): 75 s (1 k-point for the optics, 53 empty bands) and 6.9 min (103 empty bands, k·p interpolation between the k-points) on 16 vCPUs (Intel Xeon).", "Together these used 4.3 vCPU-hours."]}}